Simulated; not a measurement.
{"formula": "Tl2Ra2Cu2HgO8", "space_group": "I4mm", "property": "effective masses", "method": {"name": "r²SCAN without spin–orbit coupling or phonons, as the bare bands' conductivity masses, averaged over each edge's carriers at 300 K", "program": "The DFT code and BoltzTraP2 26.3.1", "known_error": "We have no test on magnets, whose masses depend strongly on the functional."}, "notes": ["A carrier's mass is the harmonic mean over directions.", "The distance to the next band is the least at one k-point, among the states within 0.1 eV of the edge.", "Spin–orbit coupling on its heavy atoms can change the masses markedly.", "The moments are held in their order, which a real crystal may have lost at 300 K. Another order, even of nearly the same energy, can halve or double a heavy mass.", "Values are capped at 50 mₑ. A heavier mass is only rough, and the interpolation's noise can make it far too light.", "The remaining notes are on the crystal's structure and ground state.", "Nearly all the compounds of Ra from which the hull is built are copies of like elements' compounds, so a missing competing phase is likelier than usual.", "r²SCAN binds monovalent Cu in oxides too weakly against divalent Cu and the metal, by about 0.1 eV for each Cu atom in our test against measurement. So it makes Cu₂O unstable against CuO and Cu, though the real one is stable.", "The ground state's band edges weren't searched for again with spin–orbit coupling, so its gap with that may be too wide. The ground state's two gaps alone don't show whether spin–orbit coupling has inverted the bands.", "r²SCAN can choose the wrong magnetic order, or give one to a crystal that really has none."], "caution": "Some of these results are doubtful; see the notes after them.", "structure": {"cell": {"a": 3.897, "c": 29.802}, "sites": [["Tl", "2a", 0, 0, 0], ["Tl", "2a", 0, 0, 0.2831], ["Ra", "2a", 0, 0, 0.1265], ["Ra", "2a", 0, 0, 0.8737], ["Cu", "2a", 0, 0, 0.4472], ["Cu", "2a", 0, 0, 0.5536], ["Hg", "2a", 0, 0, 0.7106], ["O", "2a", 0, 0, 0.2166], ["O", "2a", 0, 0, 0.3516], ["O", "2a", 0, 0, 0.641], ["O", "2a", 0, 0, 0.781], ["O", "4b", 0, 0.5, 0.0472], ["O", "4b", 0, 0.5, 0.4497]], "relaxed_in": "r²SCAN", "starting_structure": "a guess, made by putting other elements into another crystal's structure, with its cell estimated from like compounds, by learned potentials and a fit to DFT's volumes"}, "values": {"electron_mass_mₑ": 1.3, "electron_masses_by_direction_mₑ": {"in the ab plane": 0.83, "along c": "over 50"}, "electron_density_of_states_mass_mₑ": 1.8, "effective_density_of_conduction_states_at_300_K_per_cm3": 6.2e+19, "distance_to_the_next_conduction_band_of_its_spin_eV": 0.16, "hole_mass_mₑ": 2.6, "hole_masses_by_direction_mₑ": {"in the ab plane": 1.8, "along c": "over 50"}, "hole_density_of_states_mass_mₑ": 3.7, "effective_density_of_valence_states_at_300_K_per_cm3": 1.8e+20, "distance_to_the_next_valence_band_of_its_spin_eV": 0.02}, "ground_state": {"method": "r²SCAN", "program": "dft", "energy_above_hull_meV_per_atom": 44, "magnetic_order": "antiferromagnetic"}, "notes_on_the_results": {"notes": ["Electrons: 0.83 mₑ in the ab plane and 430 along c, with a harmonic mean of 1.25. Their density-of-states mass, with all bands and valleys, is 1.83 mₑ. At the edge's own wavevector, the next band of its spin lies 0.16 eV higher. Among the states within 0.1 eV of the edge, that vertical distance is no smaller.", "Holes: 1.75 mₑ in the ab plane and 470 along c, with a harmonic mean of 2.61. Their density-of-states mass, with all bands and valleys, is 3.68 mₑ. At the edge's own wavevector, the next band of its spin lies 0.03 eV lower. Among the states within 0.1 eV of the edge, that vertical distance falls to about 0.02 eV.", "HSE06 puts a band edge in another valley, so the masses may differ from these.", "The gap of these bands, 0.18 eV, is well under HSE06's, 1.28, but HSE06 can overstate the gaps of such compounds, so either may be the nearer.", "The magnetic cell is twice as large as the crystal's primitive cell. That folds the bands, so the next band can be the same one, brought from another wavevector.", "The remaining notes are on the crystal's structure and ground state.", "Without a U, the gap in r²SCAN of a compound with moments on an open d shell can be several times too narrow."]}, "run_times": {"this_property": ["r²SCAN single point with band energies, 6 runs (30 atoms, 96 k-points, spin-polarised): from 3.5 min (bands at 2 k-points) to 21 min (bands at 247 k-points) on 16 vCPUs (Intel Xeon), summing to 66 min.", "BoltzTraP2, band interpolation and Boltzmann transport (30 atoms, 12 bands, 422 irreducible k-points): 5 s on 4 vCPUs (AMD EPYC).", "Together these used 18 vCPU-hours."]}}